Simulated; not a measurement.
{"formula": "Tl2B4O7", "space_group": "P-1", "property": "Bader charges", "method": {"name": "r²SCAN, with Bader's analysis of the density", "program": "our DFT code", "known_error": "In our tests on over 100 crystals, our DFT code's and VASP's mean charges of an element differed by 0.01 e in the median, and by about 0.3 e at most, in perchlorates, where our DFT code's match a calculation with all the electrons."}, "notes": ["Sites are numbered by element in the order of the structure's list, and are given only where an element's atoms differ by 0.05 e or more.", "A Bader charge is not an oxidation state: in a salt it's usually smaller, and in an alloy it also counts how the atoms share the space.", "Our own script averages the atoms' charges, and gives any maximum of the density on a bond between two like atoms of a non-metal or metalloid to those atoms.", "The values leave out spin–orbit coupling.", "The remaining notes are on the crystal's structure and ground state.", "The gap in r²SCAN is typically 20 to 30% too narrow, by our tests.", "With spin–orbit coupling a gap in r²SCAN is usually too narrow, so it needn't be nearer the real one than the gap without."], "caution": "The crystal's structure or ground state is in some doubt; see the notes after the results.", "values": {"mean_charges_e": {"Tl": 0.79, "B": 2.43, "O": -1.61}, "charges_of_unlike_sites_e": {"O1": -1.64, "O2": -1.62, "O3": -1.61, "O4": -1.6, "O5": -1.63, "O6": -1.61, "O7": -1.59, "O8": -1.62, "O9": -1.61, "O10": -1.61, "O11": -1.6, "O12": -1.62, "O13": -1.58, "O14": -1.62, "O15": -1.61, "O16": -1.64, "O17": -1.61, "O18": -1.62, "O19": -1.64, "O20": -1.62, "O21": -1.62}, "mean_basin_volumes_Å3": {"Tl": 31.8, "B": 1.4, "O": 14.8}}, "structure": {"cell": {"a": 6.763, "b": 13.257, "c": 13.408, "alpha": 119.16, "beta": 91.88, "gamma": 91.36}, "sites": [["Tl", "2i", 0.0246, 0.103, 0.4476], ["Tl", "2i", 0.1176, 0.041, 0.9112], ["Tl", "2i", 0.219, 0.4793, 0.0594], ["Tl", "2i", 0.3066, 0.5578, 0.4332], ["Tl", "2i", 0.398, 0.8325, 0.3872], ["Tl", "2i", 0.4489, 0.2311, 0.1339], ["B", "2i", 0.0428, 0.71, 0.7851], ["B", "2i", 0.0853, 0.3134, 0.3989], ["B", "2i", 0.0866, 0.3324, 0.7334], ["B", "2i", 0.0959, 0.7587, 0.1674], ["B", "2i", 0.1665, 0.4187, 0.6109], ["B", "2i", 0.1704, 0.7079, 0.9647], ["B", "2i", 0.2131, 0.1571, 0.7301], ["B", "2i", 0.2476, 0.7919, 0.6849], ["B", "2i", 0.2624, 0.5237, 0.8111], ["B", "2i", 0.3573, 0.867, 0.1295], ["B", "2i", 0.4002, 0.1818, 0.3563], ["B", "2i", 0.404, 0.9877, 0.7176], ["O", "2i", 0.0171, 0.6938, 0.8773], ["O", "2i", 0.05, 0.346, 0.6312], ["O", "2i", 0.0708, 0.1583, 0.8004], ["O", "2i", 0.0836, 0.678, 0.0448], ["O", "2i", 0.0926, 0.3424, 0.3066], ["O", "2i", 0.0941, 0.7004, 0.2348], ["O", "2i", 0.1151, 0.718, 0.5876], ["O", "2i", 0.1688, 0.4436, 0.8302], ["O", "2i", 0.1672, 0.4137, 0.5069], ["O", "2i", 0.1964, 0.7806, 0.7859], ["O", "2i", 0.2085, 0.2131, 0.373], ["O", "2i", 0.236, 0.2439, 0.7036], ["O", "2i", 0.2365, 0.9135, 0.7131], ["O", "2i", 0.2697, 0.8238, 0.0215], ["O", "2i", 0.2831, 0.8305, 0.2007], ["O", "2i", 0.2858, 0.5042, 0.7003], ["O", "2i", 0.3325, 0.6267, 0.9008], ["O", "2i", 0.3386, 0.068, 0.6785], ["O", "2i", 0.4395, 0.0799, 0.354], ["O", "2i", 0.4546, 0.7534, 0.6584], ["O", "2i", 0.4847, 0.0554, 0.8388]], "relaxed_in": "r²SCAN", "starting_structure": "a measured one from the Crystallography Open Database"}, "ground_state": {"method": "r²SCAN", "program": "our DFT code", "energy_above_hull_meV_per_atom": 0, "magnetic_order": "none"}, "notes_on_the_results": {"notes": ["The remaining notes are on the crystal's structure and ground state.", "The ground state's band edges weren't searched for again with spin–orbit coupling, so its gap with that may be too wide."]}, "run_times": {"this_property": ["Our DFT code, r²SCAN single point with Bader charges (78 atoms, 48 k-points): 97 s on 16 vCPUs (AMD EPYC)."]}}